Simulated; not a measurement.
{"series": "Adatoms on Ru(0001) with Ni in a quarter of its top layer", "what_changes": "the adatom", "about": "These values are gathered from the members' own records, and the series may have further members that aren't given here. A pair of members is compared in the methods that have both. The methods disagree on it if two put it in opposite orders, each by more than any stated margin, and it's otherwise too close to tell if one is within that margin. Signs are counted likewise. A percentage is null where the mean size is within the margin. Agreement between methods doesn't show that they're right.", "quantities": [{"quantity": "barrier for hopping, in the easiest direction, in eV", "methods_and_checks": ["Plane-wave PAW in the DFT code. Sites and paths were searched on a learned potential that was corrected to each member's first method, and were converged in every semilocal one, while any hybrid's values are single points. A barrier for hopping is the highest saddle on the lowest route that was found from the adatom's lowest site to a copy of it, less that site's energy. On flat faces, mostly of metals, r²SCAN+rVV10's barriers have a median error of 26% against 87 measurements, which misses our mark of 20%. No strained, capped, alloyed or partly covered metal was among them."], "members": [{"member": "Co", "r²SCAN+rVV10": 0.228, "PBEsol": 0.508, "RPBE": 0.427}, {"member": "Cu", "note": "Its own record lists a doubt.", "r²SCAN+rVV10": 0.157, "PBEsol": 0.149, "RPBE": 0.096}, {"member": "Mo", "r²SCAN+rVV10": 0.79, "PBEsol": 0.781, "RPBE": 0.826}, {"member": "Ru", "r²SCAN+rVV10": 0.707, "PBEsol": 0.93, "RPBE": 0.903}, {"member": "W", "r²SCAN+rVV10": 0.837, "PBEsol": 0.828, "RPBE": 0.884}], "agreement": {"margin": 0.02, "all methods": {"on_each_member's_sign": {"agree": 5, "disagree": 0}, "on_each_pair's_order": {"agree": 8, "disagree": 2}}, "PBEsol against r²SCAN+rVV10": {"on_each_member's_sign": {"agree": 5, "disagree": 0}, "on_each_pair's_order": {"agree": 8, "disagree": 2}, "mean_difference": 0.0954, "mean_absolute_difference_as_percent_of_the_mean_size": 19.5, "mean_absolute_difference_in_changes_between_members_as_percent_of_their_mean_size": 42.1}, "RPBE against r²SCAN+rVV10": {"on_each_member's_sign": {"agree": 5, "disagree": 0}, "on_each_pair's_order": {"agree": 8, "disagree": 1, "too_close_to_tell": 1}, "mean_difference": 0.0834, "mean_absolute_difference_as_percent_of_the_mean_size": 19.8, "mean_absolute_difference_in_changes_between_members_as_percent_of_their_mean_size": 35.4}}}, {"quantity": "adsorption energy, in eV", "methods_and_checks": ["Plane-wave PAW in the DFT code. Sites and paths were searched on a learned potential that was corrected to each member's first method, and were converged in every semilocal one, while any hybrid's values are single points. An adsorption energy is from the clean slab and the free atom, and is negative where the atom binds. Against 26 measured adsorption energies of metal atoms, nearly all on metals, r²SCAN+rVV10's median error is 26% (0.53 eV; always guessing the measured median gives 15%), and it binds too strongly in 21. That misses our mark of 10%."], "members": [{"member": "Co", "r²SCAN+rVV10": -3.966, "PBEsol": -4.84, "RPBE": -3.557}, {"member": "Cu", "note": "Its own record lists a doubt.", "r²SCAN+rVV10": -3.56, "PBEsol": -3.541, "RPBE": -2.695}, {"member": "Mo", "r²SCAN+rVV10": -5.043, "PBEsol": -6.128, "RPBE": -4.817}, {"member": "Ru", "r²SCAN+rVV10": -5.399, "PBEsol": -6.424, "RPBE": -4.95}, {"member": "W", "r²SCAN+rVV10": -6.851, "PBEsol": -7.703, "RPBE": -6.356}], "agreement": {"margin": 0.02, "all methods": {"on_each_member's_sign": {"agree": 5, "disagree": 0}, "on_each_pair's_order": {"agree": 10, "disagree": 0}}, "PBEsol against r²SCAN+rVV10": {"on_each_member's_sign": {"agree": 5, "disagree": 0}, "on_each_pair's_order": {"agree": 10, "disagree": 0}, "mean_difference": -0.763, "mean_absolute_difference_as_percent_of_the_mean_size": 15.5, "mean_absolute_difference_in_changes_between_members_as_percent_of_their_mean_size": 29.7}, "RPBE against r²SCAN+rVV10": {"on_each_member's_sign": {"agree": 5, "disagree": 0}, "on_each_pair's_order": {"agree": 10, "disagree": 0}, "mean_difference": 0.489, "mean_absolute_difference_as_percent_of_the_mean_size": 9.8, "mean_absolute_difference_in_changes_between_members_as_percent_of_their_mean_size": 17.0}}}]}